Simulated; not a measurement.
{"formula": "ScCoGe2", "space_group": "Pbam", "property": "orbital make-up of the electronic states", "method": {"name": "r²SCAN, with Löwdin's projections of the states", "program": "our DFT code", "known_error": "In our tests on 61 crystals, our DFT code and VASP agreed within 0.05 eV on a centre and 1 point on a share nine times in ten, but another choice of orbitals often changes a share by 10 to 60% of itself, and typically moves a centre by 0.1 eV, or by 0.3 for an early metal's d and 0.7 for a metal's p."}, "notes": ["Our DFT code projects the states on free atoms' orbitals, made orthogonal by Löwdin's method, and our own script averages over energy, so counts and shares are approximate.", "A shell's centre is the mean energy of the middle 80% of its filled states, over all its element's atoms, and its marks are the means around their 10% and 90% points. Its count includes its share of the bonds, so a formally empty shell has one too.", "Energies are from the Fermi level, and states are counted down to −12 eV, or −17 for Sc 3d, Ge 4s and Ge 4p. A shell may have gaps between its marks, so its centre is a mean and needn't be a level. Weight in a distant band can pull a mark far out, and the centre too.", "Densities of states are of both spins, and are converged to about 5%, except beside narrow peaks and in dips. Those at the Fermi level are averaged over about 0.1 eV, so beside a steep edge they take in its tail.", "The rest of the states lies in shells that aren't named, such as most elements' outer s, or in no orbital, as between the atoms. Most metals' empty p shells aren't projected on, so their neighbours' counts and shares take in part of that weight.", "The d shell of Sc is wide enough to take in part of the neighbours' states, so its weight in the filled states and at the Fermi level can be too high.", "The remaining notes are on the crystal's structure and ground state.", "r²SCAN puts the magnetic metals Cr, Fe and Co too low in energy beside many of their compounds, so one that has been made can seem unstable, most of all where that element is among its competing phases.", "r²SCAN can give a metal moments that are too large, or that the real one lacks, and can choose the wrong order."], "caution": "The crystal's structure or ground state is in some doubt; see the notes after the results.", "structure": {"cell": {"a": 9.179, "b": 10.082, "c": 7.907}, "sites": [["Sc", "4g", 0.1652, 0.1794, 0], ["Sc", "8i", 0.1747, 0.4508, 0.2405], ["Co", "4e", 0, 0, 0.2477], ["Co", "8i", 0.0894, 0.7448, 0.2527], ["Ge", "4g", 0.0402, 0.6213, 0], ["Ge", "4g", 0.1249, 0.8988, 0], ["Ge", "4h", 0.0433, 0.6199, 0.5], ["Ge", "4h", 0.1236, 0.9072, 0.5], ["Ge", "8i", 0.1576, 0.1804, 0.3436]], "relaxed_in": "r²SCAN", "starting_structure": "a measured one from the Crystallography Open Database"}, "values": {"filled_shells": {"Sc 3d": {"electrons_per_atom": 2.0, "centre_eV": -2.37, "lower_mark_eV": -7.1, "upper_mark_eV": -0.4}, "Co 3d": {"electrons_per_atom": 7.9, "centre_eV": -2.06, "lower_mark_eV": -3.8, "upper_mark_eV": -0.7}, "Ge 4s": {"electrons_per_atom": 1.4, "centre_eV": -8.97, "lower_mark_eV": -11.7, "upper_mark_eV": -4.4}, "Ge 4p": {"electrons_per_atom": 2.9, "centre_eV": -3.58, "lower_mark_eV": -7.8, "upper_mark_eV": -1.1}}, "states_at_the_fermi_level_per_eV_per_atom": 0.37, "mean_states_per_eV_per_atom_in_ranges_from_the_fermi_level": {"−1.5 to 0 eV": 0.71, "−0.3 to 0 eV": 0.44, "0 to 0.3 eV": 0.47, "0 to 1.5 eV": 0.54}, "shares_at_the_fermi_level_percent": {"Co 3d": 45, "Sc 3d": 26, "Ge 4p": 22, "Ge 4s": 3, "the rest": 3}, "states_at_the_fermi_level_per_eV_per_atom_of_its_element": {"Sc 3d": 0.39, "Co 3d": 0.68, "Ge 4s": 0.024, "Ge 4p": 0.16}}, "ground_state": {"method": "r²SCAN", "program": "our DFT code", "energy_above_hull_meV_per_atom": 6, "magnetic_order": "ferrimagnetic", "kind_of_order_is_decided_in_this_method": false}, "notes_on_the_results": {"notes": ["Within 1.5 eV of the Fermi level the density of states, per eV and atom and averaged over about 0.1 eV, is highest (1.14) at the lower end of that range. Within 1.5 eV of the Fermi level it is lowest (0.37) at −0.05 eV.", "The remaining notes are on the crystal's structure and ground state.", "In its magnetic order, a distortion shifts atoms by up to 0.01 Å, which is averaged out in the structure that is given."]}, "run_times": {"this_property": ["Our DFT code, r²SCAN single point with density of states (48 atoms, 80 k-points, 441-point k-mesh for the density of states, spin-polarised): 18 min on 16 vCPUs (AMD EPYC)."]}}